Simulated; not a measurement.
{"formula": "YWN3", "space_group": "C2/c", "property": "point defect", "of": {"defect": "Nb on W's site"}, "method": {"name": "HSE06 supercell at one k-point, with the atoms held where r²SCAN left them after a search in PBEsol, and corrected for its size", "program": "VASP 6.6.1, with our DFT code for the band gap and the permittivities, and pydefect 0.10.1 for the correction", "known_error": "Only two deep acceptors' levels were checked, which were 0.06 and 0.13 eV deeper than measured."}, "notes": ["Charges from +3 to −1 were calculated, in a supercell of 60 atoms whose images lie 9.5 Å apart. There, at one mean-value k-point, away from Γ, VASP relaxed 16 defect structures with PBEsol, and then, with r²SCAN, the best at each charge that the defect held. A relaxation stops, often at its first step in the second functional, once it is predicted to gain under 4 meV more in the first or 8 meV in the second, and that gain is counted. One that runs out of steps may have up to 50 meV left. The size correction (after Kumagai and Oba) uses a static permittivity of 13.3 to 17.0 by axis.", "Where Nb has a partly filled d or f shell, its levels are less sure, since its structures and spins come from semilocal functionals, and a hybrid too can misplace such a shell.", "This Nb has no valence electron left to give once the defect's charge is −1, so at +3 the further holes are on the host's atoms. Only the nearest neighbours are listed, so longer bonds may be left out.", "The remaining notes are on the crystal's structure and ground state.", "The gap in r²SCAN is typically 20 to 30% too narrow, by our tests."], "caution": "Some of these results are doubtful; see the notes after them.", "structure": {"cell": {"a": 10.997, "b": 9.484, "c": 6.237, "beta": 111.24}, "sites": [["Y", "4e", 0, 0.0893, 0.25], ["Y", "4e", 0, 0.7059, 0.25], ["W", "8f", 0.2091, 0.4093, 0.2321], ["N", "8f", 0.1112, 0.1097, 0.6535], ["N", "8f", 0.133, 0.2417, 0.154], ["N", "8f", 0.143, 0.5011, 0.4436]], "relaxed_in": "r²SCAN", "starting_structure": "a calculated one from the Materials Project"}, "values": {"host_band_gap_eV": 3.38, "stable_charges": [3, 2, -1], "transition_levels": [{"charges": "+3/+2", "above_valence_band_eV": 1.04, "below_conduction_band_eV": 2.34}, {"charges": "+2/-1", "above_valence_band_eV": 1.05, "below_conduction_band_eV": 2.33}]}, "ground_state": {"method": "r²SCAN", "program": "our DFT code", "energy_above_hull_meV_per_atom": 14, "magnetic_order": "none"}, "notes_on_the_results": {"notes": ["VASP then ran HSE06 on six of the defect's structures and on the perfect cell, with the atoms held. Those are the states that were stable in r²SCAN or might become so, with any other spin that lay lowest in PBEsol but that neither of the two could hold, and the hybrid hasn't tested any other charge. The valence-band top is the perfect cell's highest level, moved by r²SCAN's step from its k-point to the true top, and the gap of 3.4 eV is HSE06's by our DFT code. These values leave out spin–orbit coupling, which narrows the ground state's gap by 0.02 eV.", "As the Fermi level rises through the gap, the defect's charge goes from +3 to +2, then −1. (+3/+2) lies 1.04 eV above the valence-band top and 2.34 eV below the conduction-band bottom. (+2/−1) lies 1.05 eV above the valence-band top and 2.33 eV below the conduction-band bottom. It takes more than one electron at once (negative U), and there the charge +1 lies 0.75 eV higher and 0 lies 0.51 eV higher.", "Counting from the valence-band top, the study from r²SCAN's energies, in the same gap, has (+3/−1) at 0.98 eV.", "At a charge of −1, it has 4 N at 1.85 to 2.02 Å, where W had 4 N at 1.78 to 1.93 Å. At a charge of +2, with one unpaired electron and 77% of the atoms' spin on two N, it has 5 N at 1.91 to 2.16 Å, where W had 4 N at 1.78 to 1.93 Å, and lies 0.9 Å off the site, and one N atom has moved 2.0 Å off its site, and two N have formed a bond of 1.36 Å. At a charge of +3, it has 5 N at 1.90 to 2.13 Å, where W had 4 N at 1.78 to 1.93 Å, and lies 1.0 Å off the site, and one N atom has moved 2.0 Å off its site, and two N have formed a bond of 1.26 Å.", "At a charge of +3, HSE06 leaves a force of 1.8 eV/Å, net of any in the perfect cell, on an atom, so that state might gain up to some tenths of an eV by relaxing.", "HSE06 often makes so wide a gap too narrow, by a few tenths of an eV or, in the widest, by over 2 eV, so levels may lie further from one edge or both than is given, and one just inside the true gap may be missed.", "The remaining notes are on the crystal's structure and ground state.", "The crystal lies 14 meV per atom above another structure of this formula, one from our own calculations in space group Pnma."]}, "run_times": {"this_property": ["Our DFT code, r²SCAN single point (20 atoms, 36 k-points): 11 s on 4 vCPUs (Intel Xeon 6975P-C).", "Our DFT code, HSE06 single point with band energies (20 atoms, 36 k-points, bands at 7 k-points): 3.3 min on 16 vCPUs (AMD EPYC).", "Our DFT code, r²SCAN single point with band energies (20 atoms, 75 k-points, bands at 4 k-points): 19 s on 4 vCPUs (Intel Xeon Platinum 8488C).", "Our DFT code, r²SCAN DFPT Γ-point phonons, permittivity and Born charges with their ground state (20 atoms, 48 k-points, further k-points of its own for the field's response): 5 s on one H100 GPU.", "pydefect, finite-size charge corrections, 26 runs: 2 to 3 s each on 4 vCPUs, summing to 62 s.", "Its runs, timed or not, include those on the perfect crystal, and the semilocal search for the defect's structures."]}}